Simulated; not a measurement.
{"formula": "Zr2Ni4InAl", "space_group": "P-3m1", "property": "orbital make-up of the electronic states", "method": {"name": "r²SCAN, with Löwdin's projections of the states", "program": "our DFT code", "known_error": "In our tests on 61 crystals, our DFT code and VASP agreed within 0.05 eV on a centre and 1 point on a share nine times in ten, but another choice of orbitals often changes a share by 10 to 60% of itself, and typically moves a centre by 0.1 eV, or by 0.3 for an early metal's d and 0.7 for a metal's p."}, "notes": ["Our DFT code projects the states on free atoms' orbitals, made orthogonal by Löwdin's method, and our own script averages over energy, so counts and shares are approximate.", "A shell's centre is the mean energy of the middle 80% of its filled states, over all its element's atoms, and its marks are the means around their 10% and 90% points. Its count includes its share of the bonds, so a formally empty shell has one too.", "Energies are from the Fermi level, and states are counted down to −12 eV, or −17 for Zr 4d, In 5s, In 5p and Al 3p. A shell may have gaps between its marks, so its centre is a mean and needn't be a level. Weight in a distant band can pull a mark far out, and the centre too.", "Densities of states are of both spins, and are converged to about 5%, except beside narrow peaks and in dips. Those at the Fermi level are averaged over about 0.1 eV, so beside a steep edge they take in its tail.", "The rest of the states lies in shells that aren't named, such as most elements' outer s, or in no orbital, as between the atoms. Most metals' empty p shells aren't projected on, so their neighbours' counts and shares take in part of that weight.", "These states are calculated without spin–orbit coupling, which would split In 5p."], "structure": {"cell": {"a": 4.183, "c": 8.033}, "sites": [["Zr", "2d", "1/3", "2/3", 0.2554], ["Ni", "2d", "1/3", "2/3", 0.582], ["Ni", "2d", "1/3", "2/3", 0.9048], ["In", "1a", 0, 0, 0], ["Al", "1b", 0, 0, 0.5]], "relaxed_in": "r²SCAN", "starting_structure": "a calculated one from the Open Quantum Materials Database"}, "values": {"filled_shells": {"Zr 4d": {"electrons_per_atom": 3.1, "centre_eV": -2.32, "lower_mark_eV": -5.0, "upper_mark_eV": -0.4}, "Ni 3d": {"electrons_per_atom": 8.8, "centre_eV": -1.97, "lower_mark_eV": -3.2, "upper_mark_eV": -1.0}, "In 5s": {"electrons_per_atom": 1.2, "centre_eV": -6.53, "lower_mark_eV": -8.3, "upper_mark_eV": -2.5}, "In 5p": {"electrons_per_atom": 2.6, "centre_eV": -2.98, "lower_mark_eV": -5.6, "upper_mark_eV": -0.3}, "Al 3p": {"electrons_per_atom": 2.5, "centre_eV": -2.91, "lower_mark_eV": -5.4, "upper_mark_eV": -0.4}}, "states_at_the_fermi_level_per_eV_per_atom": 0.64, "mean_states_per_eV_per_atom_in_ranges_from_the_fermi_level": {"−1.5 to 0 eV": 1.25, "−0.3 to 0 eV": 0.81, "0 to 0.3 eV": 0.46, "0 to 1.5 eV": 0.45}, "shares_at_the_fermi_level_percent": {"Ni 3d": 34, "Zr 4d": 32, "In 5p": 12, "Al 3p": 10, "the rest": 12}, "states_at_the_fermi_level_per_eV_per_atom_of_its_element": {"Zr 4d": 0.81, "Ni 3d": 0.43, "In 5s": 0.025, "In 5p": 0.62, "Al 3p": 0.52}}, "ground_state": {"method": "r²SCAN", "program": "our DFT code", "energy_above_hull_meV_per_atom": 30, "magnetic_order": "none"}, "notes_on_the_results": {"notes": ["Within 1.5 eV of the Fermi level the density of states, per eV and atom and averaged over about 0.1 eV, is highest (2.40) at −1.10 eV. It stays above half of that from −2.98 to −0.93 eV, which reaches beyond those 1.5 eV. Within 1.5 eV of the Fermi level it is lowest (0.24) at the upper end of that range."]}, "run_times": {"this_property": ["Our DFT code, r²SCAN single point with density of states (8 atoms, 500 k-points, 2,592-point k-mesh for the density of states): 26 s on 16 vCPUs (Intel Xeon)."]}}